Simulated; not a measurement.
{"formula": "Sr4PdO6", "space_group": "R-3c", "property": "core-level binding energy in X-ray photoemission", "of": {"line": "Sr 3d5/2"}, "method": {"name": "HSE06 without the valence electrons' spin–orbit coupling, with a core electron taken out of one atom in a supercell of 44 atoms, and the valence electrons relaxed (ΔSCF)", "program": "dft", "known_error": "In our tests without moments, this calculation in HSE06 put 15 measured lines of elements past Ti too low by 0.4 to 2.8 eV, so only differences between one element's crystals should be set against measurements."}, "notes": ["The hole leaves the supercell charged. The DFT code adds 0.53 eV for its periodic images, with the electrons' permittivity of 4.5 to 4.7 that it gives in r²SCAN.", "Counted from the valence band's top, an energy tells as much of that top as of the atom's charge, and a spectrum that is counted from the Fermi level would lie higher.", "The sites of Sr are numbered as the structure lists them, and a value without a site is the mean over its atoms.", "The energies are the calculation's own, with no measured line to set their scale. In the supercell, the DFT code's search for a lower state of the electrons was off. Satellites, vibrations and surfaces are left out.", "The remaining notes are on the crystal's structure and ground state.", "In our tests on compounds of Rh, Ir, Pd, Pt or Au with oxygen or a halogen, the gap in r²SCAN was typically 30 to 50% narrower than HSE06's, which may itself be too wide."], "values": {"binding_energy_from_the_valence_band_top_eV": 129.45, "binding_energy_from_the_valence_band_top_by_site_eV": {"Sr1": 129.0, "Sr2": 129.6}, "counted_from": "the valence band's top"}, "structure": {"cell": {"a": 9.725, "c": 11.901}, "sites": [["Sr", "6a", 0, 0, 0.25], ["Sr", "18e", 0.3696, 0, 0.25], ["Pd", "6b", 0, 0, 0], ["O", "36f", 0.0271, 0.1848, 0.4004]], "relaxed_in": "r²SCAN", "starting_structure": "a calculated one from the Materials Project"}, "ground_state": {"method": "r²SCAN", "program": "dft", "energy_above_hull_meV_per_atom": 0, "magnetic_order": "none"}, "notes_on_the_results": {"notes": ["The same calculation in plain r²SCAN gives a mean of 131.68 eV. Part of that difference is the core's own, and alike in all of the element's crystals."]}, "run_times": {"this_property": ["HSE06 single point (22 atoms, 18 k-points): 30 s on 16 vCPUs (AMD EPYC).", "r²SCAN DFPT permittivity and Born charges with their ground state (22 atoms, 54 k-points, 96-point k-mesh for the field's response in a reduced basis): 74 s on one H100 GPU.", "pydefect, image-charge correction: 2 s on 4 vCPUs (AMD EPYC).", "HSE06 ΔSCF core-level binding energy from a ground state and a spin-polarised core-hole run, 2 runs (44 atoms, 9 k-points): 5.6 to 17 min each on 16 vCPUs (Intel Xeon).", "r²SCAN single point (22 atoms, 18 k-points): 7 s on 4 vCPUs (Intel Xeon).", "r²SCAN ΔSCF core-level binding energy from a ground state and a spin-polarised core-hole run, 2 runs (44 atoms, 9 k-points): 34 to 65 s each on 16 vCPUs (Intel Xeon).", "Together these used 6.6 vCPU-hours and 74 s of an H100."]}}